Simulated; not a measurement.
{"formula": "CuGeF6", "space_group": "P-1", "property": "surface energy and band edges", "of": {"face": "(1 0 -1)", "termination": "F, with 2 F at 1.24 Å beneath it as cut"}, "method": {"name": "r²SCAN on a slab, with HSE06 for the band edges that are marked so", "program": "dft", "known_error": "Magnets with a gap are untested, and on ten faces of other crystals ionisation energies were on average 0.8 eV too low in r²SCAN and 0.4 eV off in HSE06, and up to 1.7 and 1.1 too low."}, "notes": ["The slab was started in the crystal's magnetic order, and no other was tried at the face.", "The band edges are the crystal's own, and leave out the face's states in the gap.", "The moments are sizes, for each element's outermost atoms, however deep those lie. Each is within a sphere whose radius is about 0.4 of its atom's shortest bond, so a change in that bond at the face changes the value by that alone.", "The cut parts a slightly buckled plane of atoms, and a face that ends in the whole plane can have very different values.", "The cut breaks 7.5 Cu–F (1.93 Å) bonds per nm², for the two new faces together.", "The slab's atoms weren't shaken in DFT, so any distortion that orders the orbitals at the face may have been missed. In our tests with a U on six faces whose ions have a choice of orbitals, shaking lowered two surface energies, by 12 and 23%.", "The slab is bare and stoichiometric. A learned potential (PET-OMat) chose its cut and starting positions, from which r²SCAN relaxed it, with its middle held. A reconstruction may have been missed.", "The remaining notes are on the crystal's structure and ground state.", "r²SCAN can choose the wrong magnetic order, or give one to a crystal that really has none."], "caution": "The crystal's structure or ground state is in some doubt; see the notes after the results.", "structure": {"cell": {"a": 4.829, "b": 4.955, "c": 5.164, "alpha": 63.11, "beta": 89.73, "gamma": 61.68}, "sites": [["Cu", "1a", 0, 0, 0], ["Ge", "1f", 0.5, 0, 0.5], ["F", "2i", 0.1356, 0.1262, 0.256], ["F", "2i", 0.2555, 0.1334, 0.7389], ["F", "2i", 0.4169, 0.4373, 0.2783]], "relaxed_in": "r²SCAN", "starting_structure": "a calculated one, made by putting other elements into a structure from the Materials Project or the Crystallography Open Database and relaxing it with the learned potential PET-OMat", "slab": {"atoms": 80, "thickness_A": 17.6, "surface_cell": {"a": 5.38, "b": 9.91, "gamma": 86.5}}}, "values": {"surface_energy_J_per_m2": 0.36, "ionisation_energy_eV": 8.17, "electron_affinity_eV": 6.93, "ionisation_energy_hse06_eV": 10.24, "electron_affinity_hse06_eV": 5.48, "gap_at_face_eV": 0.58, "empty_surface_states_below_conduction_bottom_eV": 0.66, "tensile_surface_stress_averaged_over_directions_N_per_m": 1.9, "outer_atoms_move_out_from_slab_middle_A": {"F": 0.08}, "moment_within_spheres_of_topmost_atoms_μB": {"Cu": 0.79}, "their_moment_within_spheres_in_the_crystal_μB": {"Cu": 0.81}}, "ground_state": {"method": "r²SCAN", "program": "dft", "energy_above_hull_meV_per_atom": 0, "magnetic_order": "antiferromagnetic"}, "notes_on_the_results": {"notes": ["The remaining notes are on the crystal's structure and ground state.", "Without a U, the gap in r²SCAN of a compound with moments on an open d shell can be several times too narrow."]}, "run_times": {"this_property": ["The learned potential PET-OMat, first guess at the structure, which DFT may not use (16 atoms): 11 s on 4 vCPUs (AMD EPYC).", "The learned potential PET-OMat, screening and relaxations of candidate slabs, 4 runs: from 1.7 min (at most 96 atoms, 1 face) to 8.6 min (at most 96 atoms, 12 faces) on 16 vCPUs (AMD EPYC), summing to 18 min.", "r²SCAN relaxation in a fixed cell, 6 runs (spin-polarised, cell with vacuum): from 41 s (48 atoms, 6 k-points, 6 steps) to 87 s (80 atoms, 8 k-points, 7 steps) on 16 vCPUs (AMD EPYC), summing to 7.3 min.", "r²SCAN single point, 14 runs (spin-polarised): from 7 s (16 atoms, 84 k-points) to 93 s (80 atoms, 18 k-points, cell with vacuum) on 16 vCPUs (AMD EPYC), summing to 8.3 min.", "r²SCAN single point with band energies, 3 runs (80 atoms, bands at 22 k-points, spin-polarised, cell with vacuum): from 2.1 min (10 k-points) to 2.6 min (18 k-points) on 16 vCPUs (AMD EPYC), summing to 7.2 min.", "r²SCAN single point with band energies (16 atoms, 40 k-points, bands at 1 k-point, spin-polarised): 13 s on 4 vCPUs (AMD EPYC).", "HSE06 single point with band energies (16 atoms, 40 k-points, bands at 2 k-points, spin-polarised): 30 s on 16 vCPUs (AMD EPYC).", "HSE06 single point, 3 runs (48 atoms, spin-polarised, cell with vacuum): from 3.0 min (6 k-points) to 4.7 min (8 k-points) on 16 vCPUs (AMD EPYC), summing to 11 min.", "Together these used 14 vCPU-hours.", "These runs were for 3 cuts of its faces together."]}}